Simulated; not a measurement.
{"formula": "Ra2OBrF", "space_group": "P3m1", "property": "refractive index and optical absorption", "method": {"name": "r²SCAN+rVV10 by independent particles, moved to HSE06's gap, without excitons, local fields, phonons or spin–orbit coupling", "program": "dft", "known_error": "In our tests on 54 crystals with direct gaps over 1.2 eV, it missed the refractive index measured below the gap by 3% on average, while Abbe numbers were about a quarter too high, and absorption near the edge was often only half the measured."}, "notes": ["The onsets share the error of HSE06's gap. In our tests on 150 semiconductors to which it gave 1 to 4 eV, HSE06 missed the measured gap by 0.3 eV on average, and was up to about 1 eV too narrow in ionic ones.", "The remaining notes are on the crystal's structure and ground state.", "Nearly all the compounds of Ra from which the hull is built are copies of like elements' compounds, so a missing competing phase is likelier than usual.", "The gap in r²SCAN+rVV10 is typically 20 to 30% too narrow, by our tests.", "With spin–orbit coupling a gap in r²SCAN+rVV10 is usually too narrow, so it needn't be nearer the real one than the gap without."], "values": {"refractive_index_at_long_wavelengths": 1.78, "electronic_permittivity": 3.15, "refractive_index_at_589_nm": 1.81, "refractive_index_at_589_nm_by_polarisation": {"across c": 1.8, "along c": 1.83}, "birefringence_at_long_wavelengths": 0.027, "birefringence_at_589_nm": 0.028, "abbe_number": 35, "onset_of_direct_absorption_at_1_per_μm_eV": 4.36, "onset_above_band_gap_eV": 0.71, "onset_of_direct_absorption_at_10_per_μm_eV": 5.01, "direct_absorption_at_589_nm_per_μm": 0, "efficiency_of_an_ideal_solar_cell_0.5_μm_thick_by_direct_absorption_percent": 0.0}, "structure": {"cell": {"a": 4.51, "c": 8.072}, "sites": [["Ra", "1a", 0, 0, 0], ["Ra", "1b", "1/3", "2/3", 0.4088], ["O", "1a", 0, 0, 0.3123], ["Br", "1c", "2/3", "1/3", 0.7156], ["F", "1b", "1/3", "2/3", 0.062]], "relaxed_in": "r²SCAN+rVV10", "starting_structure": "a guess, made by putting other elements into another crystal's structure, with its cell estimated from like compounds, by learned potentials and a fit to DFT's volumes"}, "ground_state": {"method": "r²SCAN+rVV10", "program": "dft", "energy_above_hull_meV_per_atom": 23, "magnetic_order": "none"}, "notes_on_the_results": {"notes": ["Every transition is moved up by 0.98 eV, which makes the least direct gap 3.99 eV, as in HSE06. The band gap in HSE06 is 3.65 eV, and without phonons nothing is absorbed between the two.", "The transition across r²SCAN+rVV10's least direct gap, at Γ, is weak: its Kane energy 2|p|²/m is 0.53 eV, as a mean over polarisations (0.00 across c and 1.6 along c). The first transition at that point whose mean Kane energy is 1 eV or more lies 0.38 eV higher.", "Direct absorption that is under 1 per μm, but can still matter in a thick piece, begins at the least direct gap of 3.99 eV.", "Some polarisation reaches 1 per μm at 4.04 eV, and at 4.38 eV all of them do, a spread of 0.34 eV. By axis, it is first reached at 4.38 eV across c and 4.04 eV along c.", "Up to 11 eV, the mean ε₂, smoothed by 0.1 eV, has peaks of 1.1 at 5.2 eV, 3.7 at 8.4 eV, 4.6 at 9.4 eV and 3.8 at 10.4 eV.", "Spin–orbit coupling, which is left out, narrows the band gap by 0.20 eV, but hardly changes the least direct one."]}, "run_times": {"this_property": ["HSE06 single point with band energies (5 atoms, 75 k-points, bands at 6 k-points): 29 s on 16 vCPUs (Intel Xeon).", "r²SCAN+rVV10 single point with independent-particle optics, 2 runs (5 atoms, 144 k-points): 45 s (1 k-point for the optics, 22 empty bands) and 7.0 min (36 empty bands, k·p interpolation between the k-points) on 4 vCPUs (Intel Xeon).", "Together these used 39 vCPU-minutes."]}}